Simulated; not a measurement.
{"formula": "ScMoAl2", "space_group": "Immm", "property": "optical response and colour of a metal", "method": {"name": "r²SCAN", "program": "dft", "known_error": "In our tests on 21 metals, its reflectance near 633 nm missed the measured one by 4 percentage points in the median, but by 19 to 28 in copper, TiN and AuAl₂, and in an earlier test by 38 in VN."}, "notes": ["The spectrum is that of independent particles, without local fields or spin–orbit coupling. The free electrons' damping isn't calculated, but taken as 0.1 eV. The transitions between bands are smeared by 0.1 eV, and their lifetimes, which would smooth peaks and dips, are left out.", "A reflectance is a flat surface's at normal incidence, and the colour is that of its mirror reflection in daylight. They and ε are means over polarisations. The film is free-standing and has that mean ε, and the sunlight is AM1.5G. The sphere is far smaller than the wavelength, and a value for a range is a mean over photon energy. The dip is the lowest clear local minimum from 390 to 750 nm, and its place is only rough.", "The lowest plasmon is taken as the first energy at which ε₁ rises through zero with an ε₂ under 2, or under 5 if that zero is sharp. The strongest peak of energy loss can lie far higher. Over 8 eV ε₁ often grazes zero, so the plasmon can be many eV wide, and another zero could have counted. Its energy hasn't been tested against measurement."], "values": {"unscreened_plasma_energy_of_free_electrons_eV": 3.72, "least_unscreened_plasma_energy_over_polarisations_eV": 3.55, "polarisation_of_plasmon_and_onset": "none, as they are those of the mean ε", "lowest_plasmon_eV": 16.9, "interband_onset_eV": null, "reflectance_percent": {"450 nm": 53, "550 nm": 55, "633 nm": 55, "650 nm": 55}, "permittivity_at_633_nm": {"ε1": 8.6, "ε2": 26}, "dip_in_reflectance": {"wavelength_nm": 470, "reflectance_percent": 52}, "interband_ε2": {"0.5 eV": 8.2, "0.75 eV": 11, "1 eV": 13, "1.25 eV": 29, "1.5 eV": 26, "2 eV": 25, "3 eV": 21, "5 eV": 8.4}, "colour_CIELAB": {"L*": 79, "a*": 0, "b*": 2, "C*": 2}, "sunlight_absorbed_by_an_opaque_piece_percent": 46, "daylight_through_a_10_nm_film_percent": 17, "width_of_hyperbolic_range_eV": 0.0, "absorption_of_a_small_sphere_in_water_um2_per_um3": {"400 to 700 nm": 11, "700 to 1350 nm": 3.0}, "mean_interband_ε2_from_800_to_2500_nm": 18}, "structure": {"cell": {"a": 3.834, "b": 4.245, "c": 8.182}, "sites": [["Sc", "2a", 0, 0, 0], ["Mo", "2c", 0.5, 0.5, 0], ["Al", "4j", 0.5, 0, 0.2551]], "relaxed_in": "r²SCAN", "starting_structure": "a calculated one from the Alexandria database"}, "ground_state": {"method": "r²SCAN", "program": "dft", "energy_above_hull_meV_per_atom": 94, "magnetic_order": "none"}, "notes_on_the_results": {"notes": ["The free electrons' plasma energy is 3.72 eV (3.7 along a, 3.6 along b and 3.9 along c). The mean ε₁ first rises through zero at 0.63 eV, but with an ε₂ of 15 that is too damped to count as a plasmon. The lowest zero that is sharp, or has little loss, is the plasmon at 16.90 eV.", "Up to 8 eV, the mean ε₂ of the transitions between bands has local peaks of 30 at 1.4 eV and 9.9 at 5.7 eV. It is already over 1 at 0.3 eV, the lowest energy that is looked at, so no onset is given. A clear window, in which it stays under 1 just above the plasmon, is looked for only where the plasmon lies under 5 eV.", "At 633 nm, by axis, ε is 15 + 26i along a, 12 + 29i along b and −1.2 + 22i along c. Depending on the polarisation, it reflects 53% along a, 55% along b and 56% along c, a contrast of 3 points.", "The absorption of a small sphere of it in water has no strong, clear peak between 0.5 and 5 eV, but rises to 61 μm² per μm³ by 5 eV. The sphere's plasmon needs ε₁ near −3.5 and a small ε₂.", "From 2.43 eV to 3.48 eV, ε₁ is negative for one polarisation and positive for another, and that is the widest of several such stretches. But to count as hyperbolic it has to be larger in size than ε₂ in both, and no such range is 0.05 eV wide. Within that stretch it comes nearest at 3.11 eV, where ε is −3.6 + 27i along a, −0.26 + 19i along b and 2.1 + 16i along c."]}, "run_times": {"this_property": ["r²SCAN single point with independent-particle optics (4 atoms, 864 k-points, 47 bands, k·p interpolation between the k-points): 42 s on 4 vCPUs (Intel Xeon)."]}}